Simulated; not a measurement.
{"formula": "AlTi2V2N3", "space_group": "P6_3/mmc", "property": "band gap", "method": {"name": "HSE06, without phonons or spin–orbit coupling", "program": "dft", "known_error": "In our tests HSE06 left no gap in two magnets that are measured to have one of about 1 eV or more."}, "notes": ["The calculation keeps the crystal's symmetry, so it could miss a gap that needs orbitals or charges to order, or atoms to pair.", "The remaining notes are on the crystal's structure and ground state.", "r²SCAN can give a metal moments that are too large, or that the real one lacks, and can choose the wrong order."], "caution": "The crystal's structure or ground state is in some doubt; see the notes after the results.", "values": {"band_gap_eV": 0.0}, "structure": {"cell": {"a": 2.946, "c": 22.895}, "sites": [["Al", "2c", "1/3", "2/3", 0.25], ["Ti", "4f", "1/3", "2/3", 0.0557], ["V", "4e", 0, 0, 0.1548], ["N", "2a", 0, 0, 0], ["N", "4f", "1/3", "2/3", 0.6078]], "relaxed_in": "r²SCAN", "starting_structure": "a calculated one, made by putting other elements into a structure from the Materials Project or the Crystallography Open Database and relaxing it with the learned potential PET-OMat"}, "ground_state": {"method": "r²SCAN", "program": "dft", "energy_above_hull_meV_per_atom": 11, "band_gap_eV": 0.0, "magnetic_order": "antiferromagnetic"}, "notes_on_the_results": {"notes": ["The remaining notes are on the crystal's structure and ground state.", "In its magnetic order, a distortion shifts atoms by up to 0.02 Å, which is averaged out in the structure that is given."]}, "run_times": {"this_property": ["HSE06 single point with band energies, 2 runs (32 atoms, 50 k-points, bands at 13 k-points, spin-polarised): 11 to 20 min each on 32 vCPUs (AMD EPYC).", "PBEsol+U single point, 4 runs (32 atoms, 15 k-points, spin-polarised): 8 to 23 s each on 4 vCPUs, summing to 63 s.", "PBEsol+U search for the lowest filling of the orbitals (32 atoms, 15 k-points, spin-polarised, light settings): 41 s on 4 vCPUs (Intel Xeon 6975P-C).", "Together these used 17 vCPU-hours."]}}